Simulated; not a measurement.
{"formula": "La4IrCu", "space_group": "P2_1/m", "property": "Bader charges", "method": {"name": "r²SCAN, with Bader's analysis of the density", "program": "our DFT code", "known_error": "In our tests on over 100 crystals, our DFT code's and VASP's mean charges of an element differed by 0.01 e in the median, and by about 0.3 e at most, in perchlorates, where our DFT code's match a calculation with all the electrons."}, "notes": ["Sites are numbered by element in the order of the structure's list, and are given only where an element's atoms differ by 0.05 e or more.", "A Bader charge is not an oxidation state: in a salt it's usually smaller, and in an alloy it also counts how the atoms share the space.", "Our own script averages the atoms' charges, and gives any maximum of the density on a bond between two like atoms of a non-metal or metalloid to those atoms.", "Electrons between the atoms, as in an electride, count as an atom's unless the density has a maximum there.", "The values leave out spin–orbit coupling."], "structure": {"cell": {"a": 6.558, "b": 7.189, "c": 7.974, "beta": 108.35}, "sites": [["La", "2e", 0.0594, 0.25, 0.3825], ["La", "2e", 0.0607, 0.25, 0.8965], ["La", "4f", 0.492, 0.0034, 0.758], ["Ir", "2e", 0.7349, 0.25, 0.0576], ["Cu", "2e", 0.7154, 0.25, 0.5559]], "relaxed_in": "r²SCAN", "starting_structure": "a calculated one from the Alexandria database"}, "values": {"mean_charges_e": {"La": 0.92, "Ir": -2.18, "Cu": -1.51}, "charges_of_unlike_sites_e": {"La1": 0.93, "La2": 1.0, "La3": 0.88}, "mean_basin_volumes_Å3": {"La": 28.6, "Ir": 34.1, "Cu": 29.8}}, "ground_state": {"method": "r²SCAN", "program": "our DFT code", "energy_above_hull_meV_per_atom": 43, "magnetic_order": "none"}, "run_times": {"this_property": ["Our DFT code, r²SCAN single point with Bader charges (12 atoms, 280 k-points): 30 s on 16 vCPUs (AMD EPYC)."]}}